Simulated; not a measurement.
{"formula": "Co3TeO8", "space_group": "P1", "property": "orbital make-up of the electronic states", "method": {"name": "r²SCAN+U (U = 2.3 eV on Co), with Löwdin's projections of the states", "program": "our DFT code", "known_error": "In our tests on eleven compounds of Cr to Ni, VASP's U, which acts on other orbitals than our DFT code's, gave the d states 1 to 9 points more of the valence edge, in one made the lowest empty state another band's, and moved the d states' centre up by up to 0.4 eV and the anion's p down by up to 0.6 in the five where those were compared, while another choice of orbitals often changes a share by 10 to 60% of itself."}, "notes": ["Our DFT code projects the states on free atoms' orbitals, made orthogonal by Löwdin's method, and our own script averages over energy, so counts and shares are approximate.", "A shell's centre is the mean energy of the middle 80% of its filled states, over all its element's atoms, and its marks are the means around their 10% and 90% points. Its count includes its share of the bonds, so a formally empty shell has one too.", "What a shell has below the lowest energy that is counted, as in the 2s bands of N, O and F, is left out, so its count can be short.", "Energies are from the valence-band top, and states are counted down to −12 eV, or −17 for Te 5s. A shell may have gaps between its marks, so its centre is a mean and needn't be a level. Weight in a distant band can pull a mark far out, and the centre too.", "The U lowers the filled states of the shell that it acts on and raises the empty ones, so these figures depend on its size.", "The shares of the highest filled and the lowest empty state are means over any states that are degenerate with them. Those within 0.3 eV can differ, since a flatter band nearby can outweigh that state.", "The rest of the states lies in shells that aren't named, such as most elements' outer s, or in no orbital, as between the atoms. Most metals' empty p shells aren't projected on, so their neighbours' counts and shares take in part of that weight.", "These states are calculated without spin–orbit coupling, which would split Te 5p.", "The remaining notes are on the crystal's structure and ground state.", "The crystal's structure is within 0.1 Å of space group P2.", "In our tests on oxides, the gap in r²SCAN with a U missed measured ones by 0.5 eV on average, and was about as often too wide as too narrow.", "r²SCAN+U can choose the wrong magnetic order, or give one to a crystal that really has none.", "With a U, an order of the d orbitals can distort a crystal far more than it really does."], "caution": "The crystal's structure or ground state is in some doubt; see the notes after the results.", "values": {"filled_shells": {"Co 3d": {"electrons_per_atom": 7.1, "centre_eV": -3.09, "lower_mark_eV": -5.8, "upper_mark_eV": -1.1}, "Te 5s": {"electrons_per_atom": 0.7, "centre_eV": -10.65, "lower_mark_eV": -11.0, "upper_mark_eV": -6.7}, "Te 5p": {"electrons_per_atom": 1.2, "centre_eV": -6.66, "lower_mark_eV": -7.8, "upper_mark_eV": -3.3}, "O 2p": {"electrons_per_atom": 4.9, "centre_eV": -3.85, "lower_mark_eV": -7.0, "upper_mark_eV": -1.0}}, "shares_within_0.3_eV_of_the_valence_band_top_percent": {"O 2p": 69, "Co 3d": 29, "the rest": 2}, "shares_within_0.3_eV_of_the_conduction_band_bottom_percent": {"O 2p": 59, "Co 3d": 39, "the rest": 1}, "shares_of_the_highest_filled_state_percent": {"O 2p": 69, "Co 3d": 29, "the rest": 2}, "shares_of_the_lowest_empty_state_percent": {"O 2p": 49, "Co 3d": 48, "the rest": 2}, "other_spins_edge_below_the_valence_band_top_eV": 0.37, "other_spins_edge_above_the_conduction_band_bottom_eV": 1.09, "top_and_bottom_have_opposite_spins": false}, "structure": {"cell": {"a": 4.302, "b": 4.853, "c": 5.332, "alpha": 90, "beta": 90.02, "gamma": 90.97}, "sites": [["Co", "1a", 0, 0, 0], ["Co", "1a", 0.0011, 0.4999, 0.2784], ["Co", "1a", 0.5008, 0.5013, 0.8032], ["Te", "1a", 0.5002, 0.0009, 0.5003], ["O", "1a", 0.2349, 0.3313, 0.0319], ["O", "1a", 0.2395, 0.8312, 0.25], ["O", "1a", 0.2611, 0.8216, 0.7619], ["O", "1a", 0.267, 0.3323, 0.5351], ["O", "1a", 0.7337, 0.6699, 0.5342], ["O", "1a", 0.7382, 0.1785, 0.7634], ["O", "1a", 0.7652, 0.1677, 0.253], ["O", "1a", 0.7668, 0.6657, 0.0284]], "relaxed_in": "r²SCAN+U (U = 2.3 eV on Co)", "starting_structure": "a calculated one from the Alexandria database"}, "ground_state": {"method": "r²SCAN+U", "program": "our DFT code", "energy_above_hull_meV_per_atom": 82, "magnetic_order": "ferromagnetic"}, "notes_on_the_results": {"notes": ["The remaining notes are on the crystal's structure and ground state.", "The crystal's relaxation began in space group P2 with 12 atoms in the primitive cell, and didn't keep that symmetry.", "The electrons with a U may settle in several states, and this is the lowest that a search found in this cell."]}, "run_times": {"this_property": ["Our DFT code, r²SCAN+U single point with density of states (12 atoms, 252 k-points, 1,716-point k-mesh for the density of states, spin-polarised): 4.2 min on 16 vCPUs (Intel Xeon)."]}}